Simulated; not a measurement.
{"formula": "Lu2Sn2O7", "space_group": "Fd-3m", "property": "thermal expansion", "method": {"name": "the quasi-harmonic approximation to first order (Grüneisen's relation), by finite displacements in r²SCAN", "program": "The DFT code for the forces and stresses, with our own scripts for the phonons and their sums", "known_error": "In our test of r²SCAN on 31 insulators without moments, mostly simple and all bonded in three dimensions, the mean coefficient near 300 K was typically 9% from the measured one, and nine in ten were within 20%."}, "notes": ["The phonons are frozen waves at one special wavevector, in a supercell of 44 atoms, with the crystal pulled and pushed by up to 0.8%.", "The modes and the stiffness are kept as at 0 K, so above 300 K a real crystal's coefficient usually rises further than these do.", "The full quasi-harmonic approximation, which lets the crystal soften as it swells, tends to overshoot in insulators. Here the full approximation takes each frequency as a straight line in the strain. In our test on seven cubic crystals, a fifth to a third of its rise over the first-order value came from that simplification.", "In our test, a finer set of wavevectors typically moved the Grüneisen parameter of a group of modes by under 0.1, but by up to 0.4, and its mean frequency by up to 6%.", "The listed modes are at the volume of 0 K, and their Grüneisen parameters are for pressure from all sides. A single mode's is less sure than a group's, above all at a low frequency.", "Left out are defects, melting and other changes of phase, and any anharmonicity beyond the modes' shift with strain.", "A mean coefficient is over the directions, and at one temperature unless a range is named. The bulk moduli are Reuss's bound. Those at 0 and 300 K are the static lattice's at those temperatures' volumes, so they have only the softening that comes from swelling. The modes are grouped by frequency, and their Grüneisen parameters are weighted by heat capacity. Those, the thermal pressures and any compliances are at the volume of 0 K with zero-point motion, and the mean coefficient is the thermal pressure over three times the modulus there.", "The values leave out spin–orbit coupling.", "The remaining notes are on the crystal's structure and ground state.", "The gap in r²SCAN is typically 20 to 30% too narrow, by our tests."], "values": {"mean_linear_expansion_at_300_K_1e-6_per_K": 9.2, "mean_linear_expansion_by_temperature_1e-6_per_K": {"100 K": 5.4, "200 K": 7.9, "300 K": 9.2, "400 K": 9.8, "500 K": 10.2, "700 K": 10.6, "1000 K": 10.8, "1300 K": 10.9}, "mean_linear_expansion_from_300_to_1000_K_1e-6_per_K": 10.3, "fully_quasi_harmonic_expansion_at_300_K_1e-6_per_K": 9.8, "mean_gruneisen_parameter_at_300_K": 2.0, "mean_frequency_by_third_of_the_modes_cm-1": {"lowest": 123, "middle": 313, "highest": 586}, "gruneisen_parameter_by_third_of_the_modes": {"lowest": 2.9, "middle": 1.4, "highest": 1.4}, "part_of_mean_expansion_by_third_of_the_modes_1e-6_per_K": {"lowest": 5.5, "middle": 2.3, "highest": 1.4}, "thermal_pressure_at_300_K_MPa_per_K": 5.2, "zero_point_swelling_percent_of_volume": 0.64, "volume_at_300_K_Å3_per_atom": 12.57, "density_at_300_K_g_per_cm3": 8.4, "static_bulk_modulus_GPa": 192, "bulk_modulus_at_0_K_GPa": 188, "bulk_modulus_at_300_K_GPa": 184, "heat_capacity_at_constant_pressure_at_300_K_J_per_K_mol_atoms": 19.8, "specific_heat_at_300_K_J_per_g_K": 0.311, "calculated_wavevectors": [{"at": "L", "modes_as_cm-1_and_gruneisen_parameter": [[50, 12.0], [59, 5.0], [59, 5.0], [71, 3.6], [71, 3.6], [86, 3.8], [86, 3.8], [111, 1.9], [111, 1.9], [113, 2.6], [114, 2.0], [114, 2.0], [139, 1.6], [148, 1.0], [148, 1.0], [148, 1.4], [169, 2.3], [169, 2.3], [182, 1.45], [184, 1.52], [184, 1.52], [185, 1.4], [196, 0.64], [200, 0.84], [200, 0.84], [249, 1.55], [258, 1.0], [278, 1.81], [278, 1.81], [291, 1.73], [305, 0.97], [307, 1.27], [307, 1.27], [309, 1.5], [335, 1.65], [335, 1.65], [335, 1.73], [335, 1.73], [386, 1.62], [396, 1.57], [396, 1.57], [397, 1.26], [397, 1.26], [398, 1.57], [398, 1.57], [414, 1.45], [432, 1.38], [432, 1.38], [469, 1.1], [473, 1.14], [519, 1.22], [533, 1.24], [533, 1.24], [542, 1.12], [573, 1.63], [585, 1.59], [585, 1.59], [646, 1.45], [646, 1.45], [687, 1.24], [695, 1.44], [695, 1.44], [725, 1.43], [768, 1.28], [768, 1.28], [773, 1.27]]}]}, "measured": ["The measured heat capacity is 19.31 J/(K·mol of atoms), at 298 K, by adiabatic calorimetry (Ryumin et al., 2024).", "The measured mean linear thermal expansion is 8.97 × 10⁻⁶/K, from 298 to 1,273 K, by x-ray diffraction, on a polycrystal (Ryumin et al., 2024).", "Measured: heat capacity 212.4 J/(mol K) (powder, 298.15 K, adiabatic calorimetry)."], "structure": {"origin_choice": 2, "cell": {"a": 10.3}, "sites": [["Lu", "16c", 0, 0, 0], ["Sn", "16d", 0.5, 0.5, 0.5], ["O", "8a", 0.125, 0.125, 0.125], ["O", "48f", 0.4098, 0.125, 0.125]], "relaxed_in": "r²SCAN", "starting_structure": "a calculated one from the Materials Project"}, "ground_state": {"method": "r²SCAN", "program": "dft", "energy_above_hull_meV_per_atom": 0, "magnetic_order": "none"}, "notes_on_the_results": {"notes": ["The wavevectors were chosen by the learned potentials PET-MAD and PET-OMat, which give 7.7 and 10.7 × 10⁻⁶/K for the mean coefficient, on structures that the potentials relaxed and DFT didn't. In our tests on smaller cells such a set typically missed a denser one's mean coefficient by 1%, and one time in ten by 4%.", "No mode at these wavevectors has a negative Grüneisen parameter.", "In DFT the crystal has no imaginary mode at the wavevectors that were calculated for these numbers, near the volume that zero-point motion gives it. It is stable throughout the zone in the learned potentials PET-MAD and PET-OMat, on structures that the potentials relaxed and DFT didn't.", "A separate calculation of its harmonic spectrum, by frozen waves, found no imaginary mode at its own wavevectors."]}, "run_times": {"this_property": ["The learned potential PET-MAD, relaxation, and quasi-harmonic phonons in supercells (22-atom unit cell): 2.9 min on 4 vCPUs (Intel Xeon).", "The learned potential PET-OMat, relaxation, and quasi-harmonic phonons in supercells (22-atom unit cell): 98 s on 4 vCPUs (Intel Xeon).", "r²SCAN single point, 17 runs: from 7 s (22 atoms, 5×5×5 k-mesh) to 1.9 min (44 atoms, 32 k-points) on 4 vCPUs, summing to 15 min.", "r²SCAN single point, 7 runs: from 7 s (22 atoms, 5×5×5 k-mesh) to 46 s (44 atoms, 32 k-points) on 16 vCPUs, summing to 2.8 min.", "Together these used 2.0 vCPU-hours."]}}